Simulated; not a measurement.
{"formula": "Ta4Nb4Ru", "space_group": "I4/mmm", "property": "plasma frequency and Fermi velocity", "method": {"name": "r²SCAN", "program": "The DFT code and BoltzTraP2 26.3.1", "known_error": "In our tests on 28 metals, its plasma frequencies missed the measured ones by 13% in the median and were mostly too high, most of all in the magnets Fe and FeSn, at 1.7 and 2.6 times the measured."}, "notes": ["BoltzTraP2 interpolated the bands from 835 irreducible k-points. The sums over the Fermi surface are at 300 K, without spin–orbit coupling. The plasma frequency is Drude's, unscreened. All electrons are taken to have one mean free path λ, which isn't calculated. Correlations that make electrons heavier are left out."], "structure": {"cell": {"a": 9.813, "c": 3.249}, "sites": [["Ta", "8h", 0.3378, 0.3378, 0], ["Nb", "8i", 0.3323, 0, 0], ["Ru", "2a", 0, 0, 0]], "relaxed_in": "r²SCAN", "starting_structure": "a calculated one from the Alexandria database"}, "values": {"plasma_frequency_eV": 5.58, "rms_fermi_velocity_1e5_m_per_s": 4.55, "resistivity_times_mean_free_path_1e-16_ohm_m2": 8.24, "lowest_plasma_frequency_eV": 4.66, "highest_plasma_frequency_eV": 7.07, "resistivity_times_mean_free_path_along_best_axis_1e-16_ohm_m2": 5.07, "resistivity_times_mean_free_path_along_worst_axis_1e-16_ohm_m2": 12.0}, "ground_state": {"method": "r²SCAN", "program": "dft", "energy_above_hull_meV_per_atom": 0, "magnetic_order": "none"}, "notes_on_the_results": {"notes": ["The plasma frequency is 4.66 eV in the ab plane and 7.07 along c, with a root mean square of 5.58. On their own k-mesh, these sums have 1.00 states per eV and atom at the Fermi level.", "The resistivity times λ is 12.0 × 10⁻¹⁶ Ω m² in the ab plane and 5.07 along c, with a harmonic mean of 8.24."]}, "run_times": {"this_property": ["r²SCAN single point with band energies (9 atoms, 375 k-points, bands at 78 k-points): 24 s on 4 vCPUs (AMD EPYC).", "r²SCAN single point with band energies, 6 runs (9 atoms, 375 k-points): from 10 s (bands at 134 k-points) to 20 s (bands at 835 k-points) on 16 vCPUs (AMD EPYC), summing to 81 s.", "BoltzTraP2, band interpolation and Boltzmann transport, 4 runs (9 atoms): from 8 s (11 bands, 78 irreducible k-points) to 17 s (12 bands, 835 irreducible k-points) on 4 vCPUs (AMD EPYC), summing to 46 s.", "Together these used 26 vCPU-minutes."]}}